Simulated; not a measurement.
{"formula": "CrNiPt2", "space_group": "I4/mmm", "property": "altermagnetism and spin splitting", "method": {"name": "r²SCAN", "program": "dft", "known_error": "Its classing of a given order agreed with a second analysis for all 137 antiferromagnets in our tests, so it is as sure as the calculated order and structure."}, "notes": ["The values leave out spin–orbit coupling.", "The remaining notes are on the crystal's structure and ground state.", "r²SCAN puts the magnetic metals Cr, Fe and Co too low in energy beside many of their compounds, so one that has been made can seem unstable, most of all where that element is among its competing phases.", "r²SCAN can give a metal moments that are too large, or that the real one lacks, and can choose the wrong order."], "values": {"is_altermagnet": false, "largest_spin_moment_within_a_sphere_μB": 2.96}, "structure": {"cell": {"a": 3.848, "c": 7.393}, "sites": [["Cr", "2a", 0, 0, 0], ["Ni", "2b", 0, 0, 0.5], ["Pt", "4d", 0, 0.5, 0.25]], "relaxed_in": "r²SCAN", "starting_structure": "a calculated one from the Alexandria database"}, "ground_state": {"method": "r²SCAN", "program": "dft", "energy_above_hull_meV_per_atom": 15, "magnetic_order": "antiferromagnetic"}, "notes_on_the_results": {"notes": ["In the calculated order, spins are opposed in half of the Cr–Ni pairs at 2.72 Å and in none at 3.70 Å. The real crystal's pattern can be another.", "It isn't an altermagnet, since a translation takes one spin's atoms to the other's, which makes the two spins' bands the same at every k-point. None of the orders that were searched is one."]}}